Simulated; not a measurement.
{"material": "amorphous Zr₉₃Ta₇ oxide", "family": "amorphous high-κ oxides", "design": {"base": "Zr", "second": "Ta", "second_percent": 7, "third": null, "third_percent": 0, "fourth": null, "fourth_percent": 0, "nitrogen": 0}, "nominal_atomic_percent": {"O": 67.05, "Ta": 2.31, "Zr": 30.64}, "method": "One cell of this glass, which learned potentials quenched from the melt and DFT then relaxed. One cell's values scatter about the glass's. Springs kept the hot anions from pairing. So fast a quench leaves more disorder than a real glass has, and the composition may really crystallise or unmix. VASP then calculated the cells in r²SCAN+rVV10 at one k-point, without spin. A cell counts as relaxed if no force is over 0.15 eV/Å. A learned potential proposes how the ions follow a strain or a field, and directions in which it slides are pinned. That can leave one cell's modulus a fifth too high. The moduli are Voigt's averages, an upper bound. Neighbours are counted within 1.32 times the cation's usual distance to its three nearest anions, and their means are over the cations. The mean bond length averages each kind of bond's median. The formation energy is from the elements' crystals and molecules, whose runs had their own cutoff and k-meshes, with no correction. The electrons' responses are plain r²SCAN's. The spectrum is of independent electrons on a finer mesh, with the empty bands raised by HSE06's shift. Tauc's line is fitted where α is 30,000 to 200,000 per cm, and no gap is given where it ends well below the cells' lowest transitions. The index is at 633 nm, from ε∞ in a finite field, with that spectrum's dispersion.", "check_against_measurements": {"summary": "Against measurements on dense films and bulk glasses of oxides and oxynitrides, this method's mean error, and its root-mean-square error in a change, were: density 1% low and 5% (45 cases); Young's modulus 18% low and 21% (29 cases); index 1% high and 3% (34 cases); dielectric constant κ 3% low and 37% (76 cases); Tauc gap 13% low and 23% (31 cases, and 1 with no value). Over amorphous materials of all sorts, they were 1% high and 2% for 50 bond lengths, and 1% high and 13% for 53 coordination numbers. No formation energy or thermal conductivity was compared.", "properties": {"density": {"bar": "met", "least_change_taken_as_resolved": "12%"}, "Young's modulus": {"bar": "missed, with an error in a change of 21% (23% among films), against a bar of 11% and 64% for predicting no change", "least_change_taken_as_resolved": "26%"}, "refractive index": {"bar": "missed, with an error in a change of 4.1% among films, against a bar of 3.5% and 19% for predicting no change", "least_change_taken_as_resolved": "7%"}, "dielectric constant κ": {"bar": "missed, with an error in a change of 37% (45% among films), against a bar of 15% and 90% for predicting no change", "least_change_taken_as_resolved": "57%"}, "Tauc gap": {"bar": "missed, with an error in a change of 23%, against a bar of 9% and 39% for predicting no change", "least_change_taken_as_resolved": "26%"}, "mean bond length": {"bar": "missed, with an error in a change of 2.7% among films, against a bar of 2% and 22% for predicting no change", "least_change_taken_as_resolved": "4%"}, "mean coordination number": {"bar": "missed, with an error in a change of 13% (15% among films), against a bar of 10% and 69% for predicting no change", "least_change_taken_as_resolved": "17%"}}}, "known_limit": "In the comparison with measurements, five of nine films with much La or Zr had a calculated κ of 1.6 to 1.8 times the measured one, though two of LaLuO₃ had a third too little. So a rise in κ that comes from adding either may not be real.", "atoms_in_the_cell": {"O": 67, "Ta": 2, "Zr": 31}, "density_g_per_cm3": 5.465, "youngs_modulus_gpa": 116.933, "mean_coordination": 6.333, "mean_bond_length_angstrom": 2.121, "formation_energy_ev_per_atom": -3.584, "bulk_modulus_gpa": 119.169, "shear_modulus_gpa": 43.747, "failures": [], "structure_from_the_learned_potential": {"cubic_cell_side_angstrom": 10.89, "positions_angstrom": {"O": [[5.862, 4.479, 0.194], [9.99, 3.368, 7.085], [2.918, 1.015, 1.147], [2.81, 5.956, 3.932], [9.969, 9.137, 3.49], [7.854, 2.083, 10.066], [1.105, 2.533, 8.872], [10.453, 3.222, 3.965], [9.2, 5.029, 9.241], [0.214, 0.96, 6.086], [6.862, 0.66, 3.715], [5.719, 1.973, 5.653], [2.288, 6.976, 6.415], [4.0, 1.636, 3.273], [2.626, 10.882, 4.783], [7.718, 10.39, 9.83], [1.458, 7.732, 10.04], [6.236, 8.059, 10.265], [3.777, 5.171, 9.361], [10.427, 5.206, 2.073], [7.196, 4.093, 7.622], [6.946, 7.389, 6.511], [10.112, 0.187, 8.653], [6.523, 6.241, 8.667], [7.882, 3.121, 4.46], [8.574, 0.955, 1.708], [4.738, 10.555, 5.869], [9.594, 0.696, 4.012], [8.497, 8.072, 8.612], [1.023, 0.569, 3.142], [5.364, 7.032, 2.511], [1.985, 9.366, 1.861], [8.223, 0.744, 6.375], [2.914, 1.518, 7.247], [5.753, 1.787, 1.026], [7.319, 9.13, 1.516], [7.114, 9.304, 4.6], [2.8, 3.506, 4.864], [10.41, 6.253, 7.296], [9.91, 9.264, 0.119], [0.043, 5.855, 4.482], [5.175, 2.435, 8.913], [1.391, 2.954, 1.908], [4.322, 9.638, 2.649], [10.198, 2.693, 0.314], [0.171, 0.505, 0.765], [6.783, 9.944, 7.335], [1.974, 4.53, 7.358], [5.652, 3.826, 2.75], [4.538, 4.012, 7.017], [1.513, 9.684, 6.913], [4.211, 8.425, 7.682], [1.627, 8.549, 4.467], [8.258, 5.295, 5.651], [1.763, 0.026, 9.761], [8.23, 3.94, 1.948], [4.93, 10.413, 10.497], [3.752, 7.646, 0.691], [1.628, 6.662, 1.793], [10.0, 9.01, 6.193], [3.192, 2.858, 10.484], [5.36, 5.516, 5.174], [4.356, 7.979, 4.686], [7.673, 6.292, 3.356], [3.183, 4.76, 1.503], [0.748, 4.912, 10.333], [8.172, 6.309, 0.581]], "Ta": [[6.519, 0.074, 5.578], [2.904, 0.05, 2.744]], "Zr": [[9.608, 4.669, 0.319], [0.433, 7.289, 5.792], [8.29, 5.987, 7.557], [1.444, 4.893, 2.817], [9.198, 0.716, 10.53], [8.849, 9.869, 7.619], [0.357, 10.252, 4.718], [3.156, 7.654, 2.805], [3.146, 3.209, 8.449], [5.268, 8.995, 0.871], [6.457, 3.945, 5.82], [9.555, 2.177, 5.614], [0.158, 4.523, 8.289], [6.517, 5.534, 1.762], [6.274, 7.297, 4.577], [1.385, 1.999, 10.859], [6.113, 1.084, 10.022], [1.05, 9.413, 0.085], [3.237, 9.009, 6.028], [6.031, 8.203, 8.205], [9.16, 4.931, 3.799], [3.677, 1.76, 5.347], [4.016, 2.94, 1.531], [3.298, 5.248, 5.814], [2.491, 6.176, 10.769], [8.346, 10.073, 3.038], [5.727, 4.503, 9.131], [7.034, 2.331, 2.548], [10.502, 1.805, 2.437], [8.236, 8.21, 10.712], [1.203, 0.502, 7.865]]}}, "structure_relaxed_by_dft": {"cubic_cell_side_angstrom": 10.9, "positions_angstrom": {"O": [[5.702, 4.445, 0.367], [9.982, 3.337, 7.145], [2.94, 1.089, 1.167], [2.811, 6.021, 3.938], [10.006, 9.149, 3.48], [7.785, 2.206, 10.117], [1.157, 2.547, 8.875], [10.502, 3.225, 4.0], [9.208, 4.984, 9.262], [0.198, 0.958, 6.101], [6.885, 0.598, 3.666], [5.811, 1.931, 5.556], [2.291, 6.999, 6.416], [4.028, 1.683, 3.304], [2.624, 0.04, 4.777], [7.694, 10.508, 9.79], [1.414, 7.753, 10.141], [6.24, 8.145, 10.236], [4.013, 5.057, 9.125], [10.476, 5.159, 2.098], [7.089, 4.078, 7.546], [7.005, 7.292, 6.51], [10.112, 0.227, 8.675], [6.66, 6.201, 8.797], [7.931, 3.084, 4.424], [8.583, 0.959, 1.688], [4.735, 10.602, 5.882], [9.601, 0.702, 4.008], [8.512, 8.114, 8.62], [1.024, 0.58, 3.124], [5.384, 7.066, 2.527], [1.983, 9.421, 1.868], [8.223, 0.731, 6.374], [2.897, 1.493, 7.218], [5.767, 1.813, 1.031], [7.322, 9.103, 1.508], [7.14, 9.279, 4.584], [2.588, 3.589, 4.665], [10.425, 6.227, 7.31], [9.861, 9.31, 0.131], [0.053, 5.864, 4.51], [5.195, 2.454, 8.875], [1.347, 2.959, 1.898], [4.32, 9.681, 2.646], [10.206, 2.708, 0.27], [0.151, 0.541, 0.757], [6.797, 9.884, 7.287], [1.993, 4.539, 7.359], [5.698, 3.829, 2.887], [4.364, 3.637, 6.588], [1.527, 9.704, 6.943], [4.271, 8.404, 7.65], [1.638, 8.576, 4.474], [8.334, 5.188, 5.659], [1.764, 0.045, 9.783], [8.24, 3.939, 1.941], [4.907, 10.461, 10.597], [3.747, 7.633, 0.72], [1.6, 6.659, 1.825], [10.028, 9.039, 6.201], [3.206, 2.937, 10.495], [5.321, 5.57, 5.263], [4.342, 8.039, 4.672], [7.652, 6.257, 3.443], [3.153, 4.771, 1.564], [0.756, 4.919, 10.342], [8.151, 6.299, 0.61]], "Ta": [[6.525, 0.053, 5.557], [2.93, 0.108, 2.777]], "Zr": [[9.616, 4.677, 0.348], [0.426, 7.312, 5.83], [8.318, 5.909, 7.545], [1.457, 4.798, 2.957], [9.185, 0.825, 10.509], [8.862, 9.902, 7.62], [0.372, 10.282, 4.71], [3.098, 7.718, 2.84], [3.213, 3.211, 8.426], [5.264, 8.977, 0.899], [6.444, 3.928, 5.71], [9.562, 2.179, 5.626], [0.185, 4.493, 8.307], [6.521, 5.532, 1.839], [6.243, 7.34, 4.581], [1.417, 2.024, 10.868], [6.092, 1.062, 10.024], [0.998, 9.476, 0.122], [3.247, 9.053, 6.054], [6.088, 8.132, 8.18], [9.196, 4.914, 3.803], [3.705, 1.913, 5.373], [4.059, 2.989, 1.533], [3.256, 5.247, 5.761], [2.407, 6.199, 0.013], [8.37, 10.061, 3.006], [5.893, 4.433, 9.291], [7.051, 2.298, 2.555], [10.515, 1.803, 2.432], [8.233, 8.193, 10.708], [1.205, 0.523, 7.879]]}}, "run_times": ["melt and quench on the learned potential PET-MAD-S 1.6 (with VASP's single points, to correct its pressure), 6 runs (97 to 101 atoms): 5,037 to 8,434 s each on 4 vCPUs (AMD EPYC).", "r²SCAN+rVV10 relaxation in VASP, 6 runs (97 to 101 atoms): 297 to 1,126 s each on 16 vCPUs (AMD EPYC, Intel Xeon).", "r²SCAN response to a field in VASP, 4 runs (97 to 100 atoms): 1,077 to 2,203 s each on 16 vCPUs (AMD EPYC, Intel Xeon).", "r²SCAN+rVV10 force constants in VASP, 4 runs (97 to 100 atoms): 565 to 849 s each on 16 vCPUs (AMD EPYC).", "r²SCAN+rVV10 elastic constants in VASP, 6 runs (97 to 101 atoms): 706 to 1,399 s each on 16 vCPUs (AMD EPYC, Intel Xeon).", "HSE06 levels in VASP, 4 runs (97 to 100 atoms): 235 to 419 s each on 16 vCPUs (AMD EPYC).", "r²SCAN optical spectrum in VASP, 4 runs (97 to 100 atoms): 890 to 1,074 s each on 16 vCPUs (AMD EPYC, Intel Xeon)."]}